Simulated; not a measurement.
{"formula": "SrAl2Sb2O7", "space_group": "R32", "property": "point defect", "of": {"defect": "Al vacancy"}, "method": {"name": "r²SCAN supercell at one k-point, searched from several starting structures in PBEsol, corrected for its size, and set against HSE06's band edges", "program": "VASP 6.6.1, with our DFT code for the band edges and the permittivity, and pydefect 0.10.1 for the correction"}, "notes": ["Charges from +3 to −3 were calculated, in a supercell of 48 atoms whose images lie 9.9 Å apart. There, at one mean-value k-point, away from Γ, VASP relaxed 31 defect structures with PBEsol, and then, with r²SCAN, the best at each charge that the defect held. A relaxation stops, often at its first step in the second functional, once it is predicted to gain under 4 meV more in the first or 8 meV in the second, and that gain is counted. One that runs out of steps may have up to 50 meV left. The size correction (after Kumagai and Oba) uses a static permittivity of 6.0 to 8.8 by axis.", "Only the nearest neighbours are listed, so longer bonds may be left out.", "The remaining notes are on the crystal's structure and ground state.", "The gap in r²SCAN is typically 20 to 30% too narrow, by our tests."], "caution": "Some of these results are doubtful; see the notes after them.", "structure": {"cell": {"a": 5.36, "c": 23.355}, "sites": [["Sr", "3a", 0, 0, 0], ["Al", "6c", 0, 0, 0.4263], ["Sb", "6c", 0, 0, 0.2214], ["O", "3b", 0, 0, 0.5], ["O", "18f", -0.0002, 0.613, 0.0672]], "relaxed_in": "r²SCAN", "starting_structure": "a calculated one, made by putting other elements into a structure from the Materials Project or the Crystallography Open Database and relaxing it with the learned potential PET-OMat"}, "values": {"stable_charges": null, "transition_levels": null, "formation_energy_with_fermi_level_at_valence_band_top_eV": null, "formation_energy_with_fermi_level_in_mid_gap_eV": null}, "ground_state": {"method": "r²SCAN", "program": "our DFT code", "energy_above_hull_meV_per_atom": 25, "magnetic_order": "none"}, "notes_on_the_results": {"notes": ["The band edges are HSE06's, by our DFT code, 4.4 eV apart. Aligned by the mean electrostatic potential, HSE06's valence-band top lies 0.45 eV below r²SCAN's, and its conduction-band bottom 0.22 eV above r²SCAN's, whose gap is 3.71 eV with the supercell's settings. These values leave out spin–orbit coupling, which hardly changes the ground state's gap. Unless it is said below, a deep level stays put while those edges move, so its depth changes by that edge's shift.", "The defect's levels aren't settled, since at a charge of +3, +1 and −1 the whole cell rearranged. Started from the same rearrangement, the perfect supercell gains nothing that matters in PBEsol, so the rearrangement is the defect's own, and reaches too far for this cell.", "The study goes on without counting those runs of the defect, so none of the numbers below is settled. As the Fermi level rises through the gap, the defect's charge goes from 0 to −1, then −2, then −3. (0/−1) isn't settled: at a charge of 0, its hole might trap itself in so polar a crystal, and no distortion that would trap it was calculated. (−1/−2) isn't settled: it comes out 1.00 eV above the valence-band top and 3.38 eV below the conduction-band bottom, but would move towards the trapped hole's level by as much as that one is too deep. The crossing (−1/−3) doesn't depend on that, and lies 2.21 eV above the valence-band top. (−2/−3) lies 3.43 eV above the valence-band top and 0.95 eV below the conduction-band bottom: its hole traps itself on and around one Sb (one with 4 O neighbours). That comes from the closed shell's own orbital, counted from the band edge, which avoids the self-interaction that spreads such a carrier. This level moves with that edge, so HSE06's shift is no part of its depth. In our tests a carrier that spreads this far over its neighbours came out 0.2 to 0.3 eV too deep in a cell of the usual size. It isn't known whether the defect can turn positive.", "At a charge of −3, one O atom nearby moves 1.2 Å, and then has 1 Al at 1.75 Å and 1 Sb at 2.26 Å, while one other O atom moves 0.9 Å away from the site. At a charge of −1, one O atom nearby moves 1.4 Å, and then has 1 O at 1.49 Å, while 2 other O atoms move 0.8 to 1.0 Å. At a charge of −2 the defect has the trapped hole. 31% of its orbital is on one Sb, with 57% in all on four O nearby. The Sb's 4 bonds to O, of 1.88 to 2.38 Å, shorten by between 0.03 and 0.28 Å. The Sb moves 0.21 Å relative to those neighbours. Another bond of 2.26 Å, between one O and one Sb, lengthens by 0.26 Å.", "Formation energy, not settled: 5.10 eV with the Fermi level in mid-gap (8.23 eV or less at the valence-band top and −0.22 eV at the conduction-band bottom), under the conditions of growth that favour the defect most, with a chemical potential, counted from the element at 0 K, of −4.80 eV for Al, in equilibrium with solid AlSbO₃ from Alexandria, solid SrAl₁₂O₁₉ from the Materials Project, solid SrSb₂O₄ (structure by analogy) and solid Sr₂Sb₂O₇ from the Materials Project. Under the conditions that favour it least, it costs 0.12 eV more. Where the energy is below zero, the defect would form until it had moved the Fermi level. These energies put the crystal 25 meV per atom above its competing phases of other formulas, which is within the functional's error, so it is taken as level with them, which narrows the chemical potentials' range or fixes them.", "At a charge of −2 the defect can capture an electron from the conduction-band bottom, which frees 0.95 eV. Its luminescence isn't settled, since its levels aren't, so these numbers are only for information. The atoms then move, by 4.6 amu^½ Å in mass-weighted distance, and give 1.17 eV to phonons, which is more than that, so it gives off no light. Of that relaxation, 0.45 eV is the correction for the cell's size, mostly for the ions' polarisation beyond it. The motion and its forces are only those within the cell. By the forces that set off that motion, the phonons' mean energy is 56 meV, and so the Huang–Rhys factor is 21. The two states' parabolas cross 0.01 eV up, which is the classical barrier to capture without light. Any error in HSE06's gap passes into these energies.", "At a charge of +3, +1 and −1 at least one starting structure didn't settle, or rearranged the whole cell, and is left out. At a charge of −1 or above, the vacancy's holes can bond the anions around it in many ways. So further starting structures brought those anions together, or moved one towards the empty site. The most promising new structures, if any, were also relaxed in r²SCAN, and count where it finds them clearly lower. A still lower one isn't ruled out.", "These further numbers aren't settled. A state at a charge of 0 isn't counted, since this method can't put a further, loosely held hole on the same footing as the trapped first one. States at a charge of +3, +1 and −1 aren't counted, since the whole cell rearranged. If they are counted, then by r²SCAN's own states, at +3, +2, +1, 0, −1, −2 and −3, without the trapped one, (0/−1) lies 0.42 eV inside the valence band, (+3/−1) lies 1.42 eV above the valence-band top, (−1/−2) lies 1.37 eV below the conduction-band bottom and the uncounted state at a charge of +1 misses being stable by 1.08 eV. The formation energy in mid-gap is then 4.70 eV, under the conditions of growth that favour the defect most."], "on_the_method": {"known_error": "This sort of defect wasn't checked systematically, but donors' levels deeper than 0.1 eV were 0.4 eV from measured ones on average, and anion vacancies' 0.6 eV; formation energies were 0.5 eV off for Schottky and Frenkel pairs, nearly all in halides, and a like calculation of neutral oxygen vacancies was 0.8 eV off."}}, "run_times": {"this_property": ["Our DFT code, r²SCAN single point (12 atoms, 49 k-points): 4 s on 4 vCPUs (AMD EPYC).", "Our DFT code, HSE06 single point (12 atoms, 36 k-points): 21 s on 16 vCPUs (AMD EPYC).", "Our DFT code, r²SCAN single point with band energies (12 atoms, 108 k-points, bands at 4 k-points): 11 s on 4 vCPUs (AMD EPYC).", "Our DFT code, r²SCAN DFPT Γ-point phonons, permittivity and Born charges with their ground state (12 atoms, 49 k-points, further k-points of its own for the field's response): 29 s on 16 vCPUs (AMD EPYC).", "pydefect, finite-size charge corrections, 48 runs: 2 to 4 s each on 4 vCPUs, summing to 1.8 min.", "Its runs, timed or not, include those on the perfect crystal, and any on an element, but not those behind its hull of competing phases."]}}